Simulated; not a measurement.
{"formula": "RbCoMoCl6", "space_group": "C2", "property": "effective masses", "method": {"name": "r²SCAN+U+rVV10 without spin–orbit coupling or phonons, as the bare bands' conductivity masses, averaged over each edge's carriers at 300 K", "program": "The DFT code and BoltzTraP2 26.3.1"}, "notes": ["A carrier's mass is the harmonic mean over directions.", "The distance to the next band is the least at one k-point, among the states within 0.1 eV of the edge.", "A density-of-states mass is that of one band with both spins which would hold as many carriers.", "The moments are held in their order, which a real crystal may have lost at 300 K. Another order, even of nearly the same energy, can halve or double a heavy mass.", "Values are capped at 50 mₑ. A heavier mass is only rough, and the interpolation's noise can make it far too light.", "These masses can depend strongly on the U, and with the same U two codes differed by a quarter in one of our tests. Real carriers in such a crystal may hop as small polarons, which are left out.", "Coordinates of k are in the reciprocal axes of the conventional cell.", "The remaining notes are on the crystal's structure and ground state.", "The crystal's structure is within 0.1 Å of space group P312.", "r²SCAN+U+rVV10 can choose the wrong magnetic order, or give one to a crystal that really has none.", "With a U, an order of the d orbitals can distort a crystal far more than it really does."], "caution": "Some of these results are doubtful; see the notes after them.", "values": {"electron_mass_mₑ": "over 50", "electron_masses_by_direction_mₑ": {"along b": "over 50", "at 13° from [101]": "over 50", "at 5° from [10−1]": "over 50"}, "electron_density_of_states_mass_mₑ": 21, "effective_density_of_conduction_states_at_300_K_per_cm3": 2.4e+21, "conduction_bottom_at": "near k = (0.66, 0, 0.29)", "distance_to_the_next_conduction_band_of_its_spin_eV": 0.67, "distance_to_the_conduction_bottom_of_the_other_spin_eV": 1.16, "hole_mass_mₑ": 4.0, "hole_masses_by_direction_mₑ": {"at 8° from a": 2.6, "along b": 4.2, "at 8° from the normal to the ab plane": 7.9}, "hole_density_of_states_mass_mₑ": 2.4, "effective_density_of_valence_states_at_300_K_per_cm3": 9.3e+19, "valence_top_at": "zone-boundary point k = (0, 1, 0)", "distance_to_the_next_valence_band_of_its_spin_eV": 0.08, "distance_to_the_valence_top_of_the_other_spin_eV": 0.62}, "structure": {"cell": {"a": 6.314, "b": 11.01, "c": 7.334, "beta": 90.04}, "sites": [["Rb", "2a", 0, 0, 0], ["Co", "2b", 0, 0.667, 0.5], ["Mo", "2b", 0, 0.3339, 0.5], ["Cl", "4c", 0.1334, 0.5015, 0.6922], ["Cl", "4c", 0.1778, 0.819, 0.6897], ["Cl", "4c", 0.1817, 0.1809, 0.691]], "relaxed_in": "r²SCAN+U+rVV10 (U = 2.3 eV on Co and 2.7 eV on Mo)", "starting_structure": "a calculated one from the Alexandria database"}, "ground_state": {"method": "r²SCAN+U+rVV10", "program": "dft", "energy_above_hull_meV_per_atom": 24, "magnetic_order": "ferrimagnetic"}, "notes_on_the_results": {"notes": ["The conduction band comes within 0.02 eV of its bottom at the zone-boundary point k = (0, 1, 0) too.", "Electrons, whose edge lies at a point near k = (0.66, 0, 0.29): 350 mₑ along b, 360 at 13° from [101] and 680 at 5° from [10−1], with a harmonic mean of 420. Their band comes within 0.02 eV of that edge at the zone-boundary point k = (0, 1, 0), where the gap counts as direct. Their density-of-states mass, that of one band with both spins which would hold as many carriers as all their valleys do, is 21.0 mₑ. At the edge's own wavevector, the next band of its spin lies 0.76 eV higher. Among the states within 0.1 eV of the edge, that vertical distance falls to about 0.67 eV. The other spin's edge lies about 1.16 eV higher.", "HSE06 puts a band edge in another valley, so the masses may differ from these.", "The remaining notes are on the crystal's structure and ground state.", "The crystal's relaxation began in space group P312 with 9 atoms in the primitive cell, and didn't keep that symmetry.", "The gap in r²SCAN+U+rVV10 may be too narrow, but a U on Mo or W can also open a gap in a crystal that is really a metal."], "on_the_method": {"known_error": "We have no test on magnets or on bands as narrow as its electrons' and holes', whose masses depend strongly on the functional and the U, and whose real carriers often hop as small polarons."}}, "run_times": {"this_property": ["r²SCAN+U+rVV10 single point with band energies, 4 runs (9 atoms, 160 k-points, spin-polarised): from 14 s (bands at 74 k-points) to 70 s (bands at 320 k-points) on 16 vCPUs, summing to 3.1 min.", "BoltzTraP2, band interpolation and Boltzmann transport (9 atoms, 4 bands, 335 irreducible k-points): 4 s on 4 vCPUs (Intel Xeon).", "Together these used 50 vCPU-minutes."]}}